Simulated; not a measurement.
{"formula": "Co2FeF8", "space_group": "Fmm2", "property": "magnetic ordering temperature, exchange couplings and magnons", "method": {"name": "r²SCAN+U (U = 2.3 eV on Co and 2.5 eV on Fe) fit to collinear orders' energies, with a classical Monte Carlo", "program": "The DFT code and UppASD 6.0.2", "known_error": "On oxides and fluorides with a U it was mostly too low, and came within a quarter of the measured ordering temperature for 7 of 9 in our first test but only 1 of 11 in a second, where it gave 0.1 to 2 times the measured one, and it was far too high for a ferromagnetic iodide."}, "notes": ["The couplings are from the energies of collinear orders, with the relaxed crystal held. 21 runs were made, in cells of up to 44 atoms. The k-meshes have 18 to 36 points.", "The magnons are from linear spin-wave theory without anisotropy.", "The Curie–Weiss temperature is much rougher than an ordering temperature, and can have the wrong sign where couplings compete.", "A coupling's neighbours are the number of such pairs that an atom of its first site has, on average.", "With a U the couplings and magnons may still be too strong. Classical spins order too low, which can hide that in the temperature.", "An element's sites are numbered as they come in the structure.", "The remaining notes are on the crystal's structure and ground state.", "In our tests on five chlorides and bromides, the gap in r²SCAN with a U was up to 1.5 eV too narrow. We have tested no fluoride, whose gap may be several eV too narrow.", "r²SCAN+U can choose the wrong magnetic order, or give one to a crystal that really has none.", "With a U, an order of the d orbitals can distort a crystal far more than it really does."], "structure": {"cell": {"a": 6.49, "b": 6.65, "c": 11.134}, "sites": [["Co", "4a", 0, 0, 0], ["Co", "4a", 0, 0, 0.3407], ["Fe", "4a", 0, 0, 0.6459], ["F", "8c", 0, 0.2098, 0.1235], ["F", "8c", 0, 0.2122, 0.8904], ["F", "8d", 0.1998, 0, 0.5039], ["F", "8d", 0.2332, 0, 0.7466]], "relaxed_in": "r²SCAN+U (U = 2.3 eV on Co and 2.5 eV on Fe)", "starting_structure": "a calculated one from the Open Quantum Materials Database"}, "values": {"neel_temperature_K": 216, "mean_field_temperature_K": 316, "curie_weiss_temperature_K": -337, "model_keeps_the_order": true, "magnon_bandwidth_meV": 47, "fastest_magnon_speed_km_per_s": 16, "slowest_magnon_speed_km_per_s": 10, "mean_spins_with_what_they_induce_μB": {"Co1": 4.0, "Co2": 3.0, "Fe": 5.0}, "chief_couplings": [{"pair": "Co2–Fe", "distance_Å": 3.4, "neighbours": 1, "spins": "parallel", "J_meV": -3.4}, {"pair": "Co2–Fe", "distance_Å": 3.9, "neighbours": 2, "spins": "opposed", "J_meV": -15.5}, {"pair": "Co1–Fe", "distance_Å": 3.63, "neighbours": 2, "spins": "opposed", "J_meV": -9.4}, {"pair": "Co1–Fe", "distance_Å": 3.7, "neighbours": 2, "spins": "opposed", "J_meV": -20.2}, {"pair": "Co1–Fe", "distance_Å": 6.09, "neighbours": 4, "spins": "parallel", "J_meV": -0.32}, {"pair": "Co1–Co2", "distance_Å": 3.7, "neighbours": 2, "spins": "opposed", "J_meV": 0.38}, {"pair": "Co1–Co2", "distance_Å": 3.77, "neighbours": 2, "spins": "opposed", "J_meV": -18.2}, {"pair": "Fe–Fe", "distance_Å": 4.65, "neighbours": 4, "spins": "parallel", "J_meV": -0.44}]}, "ground_state": {"method": "r²SCAN+U", "program": "dft", "energy_above_hull_meV_per_atom": 62, "magnetic_order": "antiferromagnetic"}, "notes_on_the_results": {"notes": ["They are fitted to E = −Σ J e·e over pairs of unit vectors, so a positive J favours parallel spins. There are 16 couplings, out to 6.4 Å, which take in those of longer bonds. Of the couplings, 8 are too small to tell from none, and taken as none. The fit has no separate term for 2 bonds within that reach, the shortest at 6.44 Å, so their couplings are either missing or taken in by others. The fit misses the energies by 0.25 meV per spin, where those energies span 84 meV per spin.", "All of one atom's couplings add up to: Co1 +93.7, Co2 +63.3, Fe +83.9 meV. In such a sum each counts as positive where it favours this order. In the model, parallel spins lie 84 meV per spin above this order, with the structure held.", "In the model this order is stable against every small turn, so no spiral, canting or other order lies lower.", "With the same couplings, quantum spins that all had one S would have mean-field and Curie–Weiss temperatures (S + 1)/S times as large as these classical ones. But the model's moments differ in size, and if the real spins do too, no such factor holds.", "The remaining notes are on the crystal's structure and ground state.", "The crystal's relaxation began in space group I-4 with 11 atoms in the primitive cell, and didn't keep that symmetry."]}, "run_times": {"this_property": ["r²SCAN+U single point, 8 runs (22 atoms, 36 k-points, spin-polarised): 24 to 39 s each on 4 vCPUs (AMD EPYC), summing to 4.3 min.", "r²SCAN+U single point, 13 runs (44 atoms, 18 k-points, spin-polarised): 18 to 35 s each on 16 vCPUs (AMD EPYC), summing to 4.8 min.", "UppASD, classical Heisenberg Monte Carlo temperature scan with the model's ground state and spin waves (6 spins and 34 couplings per cell, supercells of some thousands of spins): 34 s on 16 vCPUs (AMD EPYC).", "Together these used 1.7 vCPU-hours."]}}